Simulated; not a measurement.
{"formula": "Fe2RuGe", "space_group": "Pmmm", "property": "optical response and colour of a metal", "method": {"name": "r²SCAN", "program": "dft", "known_error": "In our tests on 21 metals, its reflectance near 633 nm missed the measured one by 4 percentage points in the median, but by 19 to 28 in copper, TiN and AuAl₂, and in an earlier test by 38 in VN."}, "notes": ["The spectrum is that of independent particles, without local fields or spin–orbit coupling. The free electrons' damping isn't calculated, but taken as 0.1 eV. The transitions between bands are smeared by 0.1 eV, and their lifetimes, which would smooth peaks and dips, are left out.", "A reflectance is a flat surface's at normal incidence, and the colour is that of its mirror reflection in daylight. They and ε are means over polarisations. The film is free-standing and has that mean ε, and the sunlight is AM1.5G. The sphere is far smaller than the wavelength, and a value for a range is a mean over photon energy.", "These are the figures of the magnetic order that is given, and can change much with that order. The plasma energy and colour can be far off if the moments are false.", "The lowest plasmon is taken as the first energy at which ε₁ rises through zero with an ε₂ under 2, or under 5 if that zero is sharp. The strongest peak of energy loss can lie far higher. Over 8 eV ε₁ often grazes zero, so the plasmon can be many eV wide, and another zero could have counted. Its energy hasn't been tested against measurement.", "The remaining notes are on the crystal's structure and ground state.", "r²SCAN puts the magnetic metals Cr, Fe and Co too low in energy beside many of their compounds, so one that has been made can seem unstable, most of all where that element is among its competing phases.", "r²SCAN can give a metal moments that are too large, or that the real one lacks, and can choose the wrong order."], "structure": {"cell": {"a": 2.997, "b": 4.039, "c": 4.228}, "sites": [["Fe", "1a", 0, 0, 0], ["Fe", "1f", 0.5, 0.5, 0], ["Ru", "1d", 0.5, 0, 0.5], ["Ge", "1g", 0, 0.5, 0.5]], "relaxed_in": "r²SCAN", "starting_structure": "a calculated one from the Alexandria database"}, "values": {"unscreened_plasma_energy_of_free_electrons_eV": 3.95, "least_unscreened_plasma_energy_over_polarisations_eV": 1.22, "polarisation_of_plasmon_and_onset": "along b", "lowest_plasmon_eV": 20.23, "interband_onset_eV": null, "reflectance_percent": {"450 nm": 56, "550 nm": 55, "633 nm": 56, "650 nm": 56}, "permittivity_at_633_nm": {"ε1": 3.6, "ε2": 27}, "interband_ε2": {"0.5 eV": 33, "0.75 eV": 35, "1 eV": 44, "1.25 eV": 35, "1.5 eV": 32, "2 eV": 26, "3 eV": 17, "5 eV": 8.1}, "colour_CIELAB": {"L*": 80, "a*": 0, "b*": 0, "C*": 1}, "sunlight_absorbed_by_an_opaque_piece_percent": 40, "daylight_through_a_10_nm_film_percent": 18, "width_of_hyperbolic_range_eV": 0.13, "absorption_of_a_small_sphere_in_water_um2_per_um3": {"400 to 700 nm": 12, "700 to 1350 nm": 3.8}, "mean_interband_ε2_from_800_to_2500_nm": 36}, "ground_state": {"method": "r²SCAN", "program": "dft", "energy_above_hull_meV_per_atom": 98, "magnetic_order": "antiferromagnetic"}, "notes_on_the_results": {"notes": ["The free electrons' plasma energy is 3.95 eV (4.5 along a, 5.0 along b and 1.2 along c). The plasmon is given for light polarised along b, where the crystal conducts best. That polarisation's ε₁ first rises through zero at 0.72 eV, but with an ε₂ of 57 that is too damped to count as a plasmon. The lowest zero that is sharp, or has little loss, is the plasmon at 20.23 eV.", "Up to 8 eV, the mean ε₂ of the transitions between bands has a local peak of 44 at 1.0 eV. For light polarised along b, the ε₂ of the transitions between bands is already over 1 at 0.3 eV, the lowest energy that is looked at, so no onset is given. A clear window, in which it stays under 1 just above the plasmon, is looked for only where the plasmon lies under 5 eV.", "At 633 nm, by axis, ε is 3.2 + 20i along a, −3.2 + 22i along b and 11 + 38i along c. Depending on the polarisation, it reflects 51% along a, 58% along b and 60% along c, a contrast of 9 points.", "The absorption of a small sphere of it in water has no strong, clear peak between 0.5 and 5 eV, but rises to 54 μm² per μm³ by 5 eV. The sphere's plasmon needs ε₁ near −3.5 and a small ε₂.", "From 0.3 eV, the lowest energy that is looked at, to 0.43 eV the crystal is hyperbolic: ε₁ is negative for one polarisation and positive for another, and in both larger in size than ε₂. The loss matters least at 0.30 eV, where ε is −152 + 127i along a, −188 + 140i along b and 26 + 12i along c. Its upper end is set by the negative ε₁, and just beyond it ε is −74 + 75i along b."]}, "run_times": {"this_property": ["r²SCAN single point with independent-particle optics (8 atoms, 1,920 k-points, 480-point k-mesh for the optics, 127 bands, k·p interpolation between the k-points, spin-polarised): 2.2 min on 16 vCPUs (Intel Xeon)."]}}